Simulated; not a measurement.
{"material": "amorphous Ta₀.₉Ca₀.₁O₂.₃₅ on SiGe₃", "family": "amorphous insulators on silicon, germanium and other cubic channels", "design": {"channel": "SiGe3", "host": "Ta", "guest": "Ca", "share": 0.1, "nitrogen": 0}, "what": "one periodic stack of amorphous Ta₀.₉Ca₀.₁O₂.₃₅ and SiGe₃(001), with two interfaces", "formula": "Ca4Ta32Ge64O100Si24", "method": "A stack is periodic, with two abrupt interfaces on SiGe₃(001), and has no native oxide, interlayer, hydrogen or fixed charge. The insulator has just enough extra anions to take the electrons of the faces' cut bonds. The channel is an unstrained, ordered cell of eight atoms, and not a random alloy. The insulator was melted and quenched between the faces by the learned potential PET-MAD, with every mass set to 25 u, under restraints that keep the channel whole, its back bonds free of anions, the anions apart and the film unpolarised. Then r²SCAN relaxed it for up to about eight steps at one k-point, with the channel's inner planes held, and lined up the two sides by the potentials at their atoms. The insulator's edges are medians over 6 cells of the glass alone, which PET-MAD quenched and r²SCAN relaxed. They are from PBE0 with 1/ε∞ of exact exchange, in one snapshot of PET-MAD's zero-point and 300 K vibrations. The channel's edges are HSE06's at r²SCAN's lattice, with the valence edge raised as spin–orbit coupling raises r²SCAN's. The code is our DFT code, but for the channel's lattice and spin–orbit shift and the glass's ε∞, which are VASP's.", "check_against_measurements": {"summary": "This method failed its check, against internal photoemission from one group on 12 channels and photoemission from seven groups on silicon. Between channels, a change in the insulator's conduction edge over the channel's valence edge was 0.68 eV off (root mean square), where 0.5 was allowed and predicting no change gives 0.70. A change of insulator was 0.69 eV off for electrons, against 0.64, and 0.87 for holes, against 0.92. Without silica, both were about twice as far off as predicting no change. Against internal photoemission, the conduction edges of insulators other than silica lay 0.5 eV too low on silicon, on average, and 0.5 eV too high on germanium. Barriers for holes were 0.7 eV too high on average, and Al₂O₃'s and HfO₂'s on silicon 0.9 to 2.3 eV too high. Nine of the alloy channels weren't compared, SiGe among them. The channel's gap, which the barrier for electrons subtracts, is unchecked, as are the density, the permittivity and the bonds.", "properties": {}}, "caveats": ["The potential feels no long-range field, and it sets where the ions near the interface end up, and so the interface's dipole. Melting eight pairs again in r²SCAN moved their mean barriers by up to 0.7 eV, and the standard errors leave that out.", "A stack has a gap if r²SCAN gives it over 0.3 eV at its one k-point. The others are averaged in, and the mean is unsound if they are the majority.", "By our own rule, a cell is partly crystallised if its cations' strongest Bragg peak is over half a perfect crystal's. Glassy ones have 0.15 to 0.4 of it, and some lie between.", "The hybrid's gaps of these glasses can miss those of real films by about 2 eV either way. Silica's is 9.9 eV against a measured 8.9 (Afanas'ev and Stesmans, 2000)."], "this_stack": {"electron_barrier_ev": 1.208, "hole_barrier_ev": 3.701, "r2scan_gap_at_one_k_point_ev": 1.112}, "mean_of_all_stacks": {"electron_barrier_ev": 1.217, "hole_barrier_ev": 3.693, "percent_with_a_gap": 100.0}, "partly_crystallised": false, "strongest_bragg_peak_of_the_cations": 0.224, "mean_atom_of_the_channel_faces": {"bonds_to_insulator_anions": 2.125, "bonds_to_insulator_cations": 0.0, "bonds_along_the_face": 0.0, "share_with_under_four_bonds": 0.0}, "largest_force_left_ev_angstrom": 0.071, "quench_ps": 13.8, "structure_from_learned_potential": {"lattice_angstrom": [[11.229, 0.0, 0.0], [0.0, 11.229, 0.0], [0.0, 0.0, 33.268]], "sites_fractional": [["Ge", 0.9931, 0.977, 0.4182], ["Ge", 0.2617, 0.2674, 0.4135], ["Ge", 0.0156, 0.5119, 0.4206], ["Ge", 0.2182, 0.7292, 0.4158], ["Ge", 0.5178, 0.0186, 0.4142], ["Ge", 0.7214, 0.2327, 0.4198], ["Ge", 0.4711, 0.473, 0.4219], ["Ge", 0.7551, 0.7879, 0.4215], ["Ge", 0.3707, 0.1233, 0.3751], ["Ge", 0.371, 0.6208, 0.3793], ["Ge", 0.873, 0.1244, 0.381], ["Ge", 0.8589, 0.62, 0.3839], ["Si", 0.1234, 0.382, 0.3756], ["Si", 0.1226, 0.8725, 0.3739], ["Si", 0.6188, 0.3754, 0.379], ["Si", 0.6276, 0.8835, 0.3736], ["Si", 0.2478, 0.9962, 0.3362], ["Si", 0.2498, 0.5003, 0.3362], ["Si", 0.7542, 0.0039, 0.3361], ["Si", 0.7443, 0.4967, 0.3391], ["Ge", 0.9988, 0.2501, 0.3383], ["Ge", 0.9908, 0.7435, 0.3381], ["Ge", 0.4999, 0.2511, 0.3363], ["Ge", 0.4997, 0.7492, 0.3382], ["Ge", 0.1264, 0.1236, 0.2953], ["Ge", 0.3736, 0.3764, 0.2953], ["Ge", 0.1264, 0.6236, 0.2953], ["Ge", 0.3736, 0.8764, 0.2953], ["Ge", 0.6264, 0.1236, 0.2953], ["Ge", 0.8736, 0.3764, 0.2953], ["Ge", 0.6264, 0.6236, 0.2953], ["Ge", 0.8736, 0.8764, 0.2953], ["Ge", 0.0014, 0.9986, 0.2522], ["Ge", 0.2486, 0.2514, 0.2522], ["Ge", 0.0014, 0.4986, 0.2522], ["Ge", 0.2486, 0.7514, 0.2522], ["Ge", 0.5014, 0.9986, 0.2522], ["Ge", 0.7486, 0.2514, 0.2522], ["Ge", 0.5014, 0.4986, 0.2522], ["Ge", 0.7486, 0.7514, 0.2522], ["Ge", 0.3736, 0.1236, 0.21], ["Ge", 0.3736, 0.6236, 0.21], ["Ge", 0.8736, 0.1236, 0.21], ["Ge", 0.8736, 0.6236, 0.21], ["Si", 0.1264, 0.3764, 0.21], ["Si", 0.1264, 0.8764, 0.21], ["Si", 0.6264, 0.3764, 0.21], ["Si", 0.6264, 0.8764, 0.21], ["Si", 0.2486, 0.9986, 0.1688], ["Si", 0.2486, 0.4986, 0.1688], ["Si", 0.7486, 0.9986, 0.1688], ["Si", 0.7486, 0.4986, 0.1688], ["Ge", 0.0014, 0.2514, 0.1688], ["Ge", 0.0014, 0.7514, 0.1688], ["Ge", 0.5014, 0.2514, 0.1688], ["Ge", 0.5014, 0.7514, 0.1688], ["Ge", 0.1264, 0.1236, 0.1266], ["Ge", 0.3736, 0.3764, 0.1266], ["Ge", 0.1264, 0.6236, 0.1266], ["Ge", 0.3736, 0.8764, 0.1266], ["Ge", 0.6264, 0.1236, 0.1266], ["Ge", 0.8736, 0.3764, 0.1266], ["Ge", 0.6264, 0.6236, 0.1266], ["Ge", 0.8736, 0.8764, 0.1266], ["Ge", 0.0033, 0.9943, 0.0812], ["Ge", 0.2532, 0.2489, 0.0827], ["Ge", 0.9991, 0.498, 0.0835], ["Ge", 0.2473, 0.7547, 0.0815], ["Ge", 0.5063, 0.9942, 0.0825], ["Ge", 0.7569, 0.2486, 0.0806], ["Ge", 0.5018, 0.4956, 0.0842], ["Ge", 0.7554, 0.7523, 0.0809], ["Ge", 0.3705, 0.1099, 0.0411], ["Ge", 0.3719, 0.6169, 0.0435], ["Ge", 0.8641, 0.1005, 0.0369], ["Ge", 0.8562, 0.5992, 0.0398], ["Si", 0.126, 0.373, 0.042], ["Si", 0.1264, 0.8742, 0.0347], ["Si", 0.6279, 0.3811, 0.0404], ["Si", 0.6412, 0.8898, 0.0369], ["Si", 0.2375, 0.0162, 0.993], ["Si", 0.2232, 0.5185, 0.0028], ["Si", 0.7033, 0.0296, 0.9776], ["Si", 0.6707, 0.5091, 0.985], ["Ge", 0.0242, 0.2162, 0.0027], ["Ge", 0.0059, 0.7111, 0.9995], ["Ge", 0.5199, 0.2253, 0.0042], ["Ge", 0.5206, 0.7333, 0.0072], ["O", 0.3546, 0.9503, 0.6858], ["O", 0.8418, 0.211, 0.8701], ["O", 0.2132, 0.2363, 0.5317], ["Ta", 0.5469, 0.1985, 0.794], ["Ta", 0.9434, 0.9845, 0.5754], ["O", 0.4207, 0.4526, 0.884], ["O", 0.7074, 0.5579, 0.7525], ["O", 0.2658, 0.7865, 0.831], ["O", 0.5498, 0.4761, 0.9568], ["O", 0.4724, 0.0462, 0.7993], ["O", 0.9776, 0.4406, 0.4657], ["Ta", 0.3092, 0.2798, 0.5744], ["O", 0.8941, 0.8567, 0.4262], ["O", 0.1949, 0.1867, 0.4518], ["Ta", 0.8616, 0.3152, 0.598], ["Ta", 0.7164, 0.0808, 0.645], ["Ta", 0.1653, 0.663, 0.817], ["O", 0.6599, 0.0668, 0.5237], ["O", 0.9088, 0.649, 0.746], ["O", 0.8659, 0.1203, 0.5927], ["O", 0.1456, 0.6604, 0.7603], ["O", 0.4934, 0.6742, 0.75], ["O", 0.8652, 0.0928, 0.6735], ["O", 0.4851, 0.256, 0.5547], ["O", 0.4782, 0.3084, 0.6517], ["O", 0.187, 0.3668, 0.6952], ["Ta", 0.7448, 0.5868, 0.565], ["O", 0.5774, 0.5814, 0.8254], ["O", 0.4878, 0.22, 0.7405], ["O", 0.3452, 0.4481, 0.5426], ["O", 0.3999, 0.95, 0.8787], ["O", 0.7056, 0.1493, 0.8039], ["O", 0.6904, 0.8345, 0.469], ["O", 0.2594, 0.1238, 0.7442], ["Ta", 0.1307, 0.1164, 0.4993], ["Ta", 0.8582, 0.7816, 0.6463], ["O", 0.3214, 0.9724, 0.9563], ["Ta", 0.4633, 0.8958, 0.9287], ["O", 0.5823, 0.8746, 0.7141], ["O", 0.9821, 0.2098, 0.4967], ["O", 0.4056, 0.7118, 0.6708], ["Ca", 0.4002, 0.9761, 0.6186], ["O", 0.1367, 0.116, 0.9809], ["O", 0.7493, 0.7653, 0.8141], ["Ta", 0.9145, 0.1496, 0.9153], ["O", 0.4373, 0.7625, 0.962], ["O", 0.77, 0.3059, 0.4631], ["Ta", 0.8632, 0.2186, 0.808], ["O", 0.1876, 0.796, 0.6986], ["O", 0.2101, 0.5183, 0.8414], ["O", 0.0538, 0.9985, 0.4656], ["O", 0.3184, 0.1378, 0.5988], ["O", 0.7222, 0.394, 0.6906], ["O", 0.2059, 0.3617, 0.61], ["O", 0.7642, 0.6591, 0.6772], ["Ta", 0.5435, 0.5092, 0.7718], ["O", 0.0768, 0.0304, 0.549], ["O", 0.5948, 0.0533, 0.6017], ["O", 0.2384, 0.0351, 0.8288], ["Ta", 0.1075, 0.4216, 0.6537], ["Ta", 0.3694, 0.8735, 0.4971], ["O", 0.9597, 0.2614, 0.9532], ["Ta", 0.8628, 0.5904, 0.9192], ["O", 0.507, 0.5259, 0.4712], ["Ta", 0.4188, 0.4017, 0.9365], ["O", 0.9492, 0.5065, 0.885], ["O", 0.4524, 0.248, 0.9533], ["O", 0.9758, 0.8871, 0.6191], ["Ta", 0.6713, 0.8895, 0.5212], ["O", 0.6586, 0.1648, 0.9864], ["Ta", 0.3213, 0.3843, 0.8405], ["O", 0.9815, 0.311, 0.636], ["O", 0.511, 0.8192, 0.8189], ["O", 0.2635, 0.8219, 0.6099], ["O", 0.6172, 0.123, 0.436], ["O", 0.5044, 0.8978, 0.5333], ["O", 0.4602, 0.935, 0.4545], ["O", 0.3842, 0.7041, 0.5214], ["Ta", 0.2304, 0.9832, 0.7232], ["O", 0.4532, 0.2662, 0.8338], ["O", 0.016, 0.6945, 0.8311], ["O", 0.7806, 0.4827, 0.954], ["Ta", 0.6257, 0.7261, 0.8478], ["O", 0.0687, 0.9133, 0.7506], ["Ca", 0.86, 0.5716, 0.8193], ["Ta", 0.0321, 0.754, 0.7286], ["O", 0.8376, 0.9155, 0.5397], ["O", 0.5907, 0.9813, 0.9493], ["O", 0.9632, 0.3601, 0.556], ["O", 0.2508, 0.2754, 0.883], ["O", 0.3851, 0.4565, 0.7913], ["O", 0.3351, 0.8818, 0.7603], ["O", 0.1278, 0.6128, 0.9858], ["Ta", 0.2487, 0.7234, 0.6518], ["O", 0.5814, 0.5345, 0.5596], ["O", 0.8137, 0.0392, 0.9432], ["O", 0.1731, 0.5784, 0.6401], ["O", 0.8421, 0.6931, 0.5997], ["O", 0.8796, 0.8723, 0.712], ["O", 0.367, 0.3632, 0.4366], ["Ta", 0.4416, 0.8047, 0.72], ["O", 0.0569, 0.099, 0.8937], ["O", 0.6273, 0.1348, 0.6861], ["O", 0.0208, 0.1711, 0.8206], ["O", 0.1201, 0.6206, 0.4355], ["Ta", 0.5662, 0.3085, 0.695], ["Ca", 0.7201, 0.771, 0.7483], ["Ta", 0.1639, 0.1651, 0.8492], ["O", 0.2691, 0.7942, 0.4598], ["O", 0.6493, 0.6519, 0.9883], ["Ta", 0.4517, 0.5542, 0.5243], ["O", 0.9017, 0.1346, 0.7563], ["O", 0.7438, 0.9078, 0.6409], ["O", 0.8159, 0.5212, 0.5214], ["Ta", 0.6278, 0.1824, 0.563], ["O", 0.9641, 0.4853, 0.6856], ["O", 0.2709, 0.9982, 0.5086], ["Ta", 0.8146, 0.5269, 0.7069], ["Ta", 0.9517, 0.0297, 0.7166], ["O", 0.8691, 0.3732, 0.7963], ["O", 0.493, 0.4461, 0.7196], ["O", 0.7047, 0.2406, 0.6169], ["Ta", 0.3783, 0.923, 0.8227], ["O", 0.7894, 0.4656, 0.604], ["O", 0.2841, 0.4577, 0.9626], ["O", 0.7528, 0.6454, 0.8823], ["O", 0.5661, 0.7976, 0.8966], ["O", 0.9448, 0.7113, 0.9484], ["Ca", 0.3011, 0.3167, 0.7448], ["O", 0.0971, 0.047, 0.6899], ["O", 0.7545, 0.2871, 0.5436], ["Ta", 0.8877, 0.3482, 0.5028], ["O", 0.682, 0.7392, 0.546], ["O", 0.9979, 0.7194, 0.6735], ["O", 0.2188, 0.2829, 0.8087], ["O", 0.6139, 0.3621, 0.7841]]}, "structure_after_r2scan": {"lattice_angstrom": [[11.229, 0.0, 0.0], [0.0, 11.229, 0.0], [0.0, 0.0, 33.268]], "sites_fractional": [["Ge", 0.9915, 0.9741, 0.4198], ["Ge", 0.2665, 0.2699, 0.4149], ["Ge", 0.0204, 0.5171, 0.4214], ["Ge", 0.2204, 0.7286, 0.4164], ["Ge", 0.5204, 0.022, 0.4167], ["Ge", 0.7238, 0.233, 0.4204], ["Ge", 0.4742, 0.4739, 0.4232], ["Ge", 0.76, 0.7907, 0.422], ["Ge", 0.3707, 0.122, 0.3769], ["Ge", 0.3734, 0.621, 0.3804], ["Ge", 0.8758, 0.1242, 0.3825], ["Ge", 0.8607, 0.6213, 0.3853], ["Si", 0.1256, 0.3826, 0.3774], ["Si", 0.1222, 0.872, 0.3755], ["Si", 0.6212, 0.3762, 0.3802], ["Si", 0.629, 0.8856, 0.3758], ["Si", 0.2473, 0.9962, 0.3365], ["Si", 0.251, 0.5005, 0.3365], ["Si", 0.7551, 0.0048, 0.3366], ["Si", 0.7459, 0.4984, 0.3393], ["Ge", 0.0004, 0.2511, 0.3386], ["Ge", 0.9911, 0.7442, 0.3383], ["Ge", 0.5002, 0.2511, 0.337], ["Ge", 0.5015, 0.7508, 0.3385], ["Ge", 0.1264, 0.1236, 0.2953], ["Ge", 0.3736, 0.3764, 0.2953], ["Ge", 0.1264, 0.6236, 0.2953], ["Ge", 0.3736, 0.8764, 0.2953], ["Ge", 0.6264, 0.1236, 0.2953], ["Ge", 0.8736, 0.3764, 0.2953], ["Ge", 0.6264, 0.6236, 0.2953], ["Ge", 0.8736, 0.8764, 0.2953], ["Ge", 0.0014, 0.9986, 0.2522], ["Ge", 0.2486, 0.2514, 0.2522], ["Ge", 0.0014, 0.4986, 0.2522], ["Ge", 0.2486, 0.7514, 0.2522], ["Ge", 0.5014, 0.9986, 0.2522], ["Ge", 0.7486, 0.2514, 0.2522], ["Ge", 0.5014, 0.4986, 0.2522], ["Ge", 0.7486, 0.7514, 0.2522], ["Ge", 0.3736, 0.1236, 0.21], ["Ge", 0.3736, 0.6236, 0.21], ["Ge", 0.8736, 0.1236, 0.21], ["Ge", 0.8736, 0.6236, 0.21], ["Si", 0.1264, 0.3764, 0.21], ["Si", 0.1264, 0.8764, 0.21], ["Si", 0.6264, 0.3764, 0.21], ["Si", 0.6264, 0.8764, 0.21], ["Si", 0.2486, 0.9986, 0.1688], ["Si", 0.2486, 0.4986, 0.1688], ["Si", 0.7486, 0.9986, 0.1688], ["Si", 0.7486, 0.4986, 0.1688], ["Ge", 0.0014, 0.2514, 0.1688], ["Ge", 0.0014, 0.7514, 0.1688], ["Ge", 0.5014, 0.2514, 0.1688], ["Ge", 0.5014, 0.7514, 0.1688], ["Ge", 0.1264, 0.1236, 0.1266], ["Ge", 0.3736, 0.3764, 0.1266], ["Ge", 0.1264, 0.6236, 0.1266], ["Ge", 0.3736, 0.8764, 0.1266], ["Ge", 0.6264, 0.1236, 0.1266], ["Ge", 0.8736, 0.3764, 0.1266], ["Ge", 0.6264, 0.6236, 0.1266], ["Ge", 0.8736, 0.8764, 0.1266], ["Ge", 0.0032, 0.9934, 0.0821], ["Ge", 0.2534, 0.2485, 0.0846], ["Ge", 0.9976, 0.5006, 0.0849], ["Ge", 0.2451, 0.7543, 0.082], ["Ge", 0.5066, 0.9929, 0.0835], ["Ge", 0.7538, 0.2514, 0.0813], ["Ge", 0.5003, 0.4976, 0.0845], ["Ge", 0.7556, 0.7491, 0.0814], ["Ge", 0.3686, 0.1098, 0.0436], ["Ge", 0.3677, 0.6162, 0.0432], ["Ge", 0.8638, 0.1039, 0.0397], ["Ge", 0.8484, 0.5895, 0.0404], ["Si", 0.1252, 0.3743, 0.0457], ["Si", 0.1214, 0.8716, 0.0351], ["Si", 0.6262, 0.3846, 0.0406], ["Si", 0.6394, 0.8847, 0.0383], ["Si", 0.2338, 0.019, 0.9974], ["Si", 0.218, 0.5146, 0.0049], ["Si", 0.7069, 0.0333, 0.985], ["Si", 0.6368, 0.4996, 0.9814], ["Ge", 0.022, 0.2208, 0.0088], ["Ge", 0.9984, 0.7049, 0.0025], ["Ge", 0.513, 0.2282, 0.0072], ["Ge", 0.5143, 0.7343, 0.008], ["O", 0.3433, 0.969, 0.6893], ["O", 0.8397, 0.2184, 0.8763], ["O", 0.218, 0.2305, 0.537], ["Ta", 0.5395, 0.2042, 0.7949], ["Ta", 0.9387, 0.9884, 0.5759], ["O", 0.4323, 0.4561, 0.885], ["O", 0.7082, 0.5665, 0.7541], ["O", 0.2251, 0.8304, 0.8366], ["O", 0.5111, 0.4639, 0.9596], ["O", 0.4763, 0.048, 0.8047], ["O", 0.9816, 0.4459, 0.4673], ["Ta", 0.3159, 0.2782, 0.5777], ["O", 0.8896, 0.8655, 0.4371], ["O", 0.21, 0.1937, 0.4568], ["Ta", 0.8603, 0.3182, 0.5982], ["Ta", 0.7161, 0.0876, 0.6452], ["Ta", 0.1481, 0.6891, 0.8254], ["O", 0.6548, 0.0638, 0.5234], ["O", 0.9101, 0.6542, 0.7463], ["O", 0.861, 0.1183, 0.5991], ["O", 0.1361, 0.6757, 0.769], ["O", 0.4888, 0.6844, 0.7508], ["O", 0.8541, 0.0983, 0.6804], ["O", 0.4882, 0.2568, 0.5549], ["O", 0.4728, 0.3266, 0.651], ["O", 0.1792, 0.3622, 0.7003], ["Ta", 0.7455, 0.5884, 0.5658], ["O", 0.5873, 0.5915, 0.8257], ["O", 0.4894, 0.2261, 0.7409], ["O", 0.3473, 0.4478, 0.5486], ["O", 0.3963, 0.9616, 0.8827], ["O", 0.6978, 0.1642, 0.811], ["O", 0.682, 0.8179, 0.4699], ["O", 0.2597, 0.1347, 0.753], ["Ta", 0.1369, 0.1171, 0.5], ["Ta", 0.8666, 0.7884, 0.6466], ["O", 0.3204, 0.9803, 0.9607], ["Ta", 0.4643, 0.9088, 0.9326], ["O", 0.5638, 0.8779, 0.7116], ["O", 0.991, 0.2152, 0.4974], ["O", 0.3775, 0.7213, 0.6726], ["Ca", 0.3954, 0.9653, 0.6205], ["O", 0.1338, 0.1212, 0.9865], ["O", 0.7238, 0.8005, 0.8124], ["Ta", 0.9129, 0.1592, 0.9219], ["O", 0.4368, 0.7694, 0.9617], ["O", 0.7745, 0.3039, 0.4647], ["Ta", 0.8592, 0.2229, 0.8152], ["O", 0.1948, 0.8031, 0.7082], ["O", 0.2202, 0.556, 0.8505], ["O", 0.0619, 0.0029, 0.4659], ["O", 0.3344, 0.1376, 0.6029], ["O", 0.7165, 0.4055, 0.6919], ["O", 0.2089, 0.3503, 0.6151], ["O", 0.7719, 0.6701, 0.6793], ["Ta", 0.5465, 0.5202, 0.7731], ["O", 0.0694, 0.0423, 0.5509], ["O", 0.5969, 0.0524, 0.6027], ["O", 0.2451, 0.0715, 0.8362], ["Ta", 0.1079, 0.4134, 0.6563], ["Ta", 0.3705, 0.8727, 0.4989], ["O", 0.9507, 0.2711, 0.9602], ["Ta", 0.843, 0.5888, 0.9208], ["O", 0.5049, 0.5248, 0.4738], ["Ta", 0.3863, 0.377, 0.9336], ["O", 0.9276, 0.5001, 0.8875], ["O", 0.4451, 0.2377, 0.9563], ["O", 0.9821, 0.8888, 0.6182], ["Ta", 0.6678, 0.8865, 0.5205], ["O", 0.6554, 0.1667, 0.9938], ["Ta", 0.3241, 0.4195, 0.8426], ["O", 0.9757, 0.3111, 0.6385], ["O", 0.4725, 0.8068, 0.8266], ["O", 0.2377, 0.8272, 0.6145], ["O", 0.6177, 0.1282, 0.4387], ["O", 0.5051, 0.8901, 0.5373], ["O", 0.4674, 0.9474, 0.4606], ["O", 0.3815, 0.7027, 0.5242], ["Ta", 0.2274, 0.999, 0.7285], ["O", 0.4282, 0.2762, 0.8279], ["O", 0.995, 0.6982, 0.8385], ["O", 0.7476, 0.4778, 0.9503], ["Ta", 0.6186, 0.7431, 0.8491], ["O", 0.0628, 0.9224, 0.7559], ["Ca", 0.8436, 0.5713, 0.8224], ["Ta", 0.0334, 0.7651, 0.7324], ["O", 0.8323, 0.9218, 0.5401], ["O", 0.5906, 0.9881, 0.9562], ["O", 0.9644, 0.362, 0.5575], ["O", 0.2665, 0.3009, 0.8922], ["O", 0.3814, 0.4842, 0.7938], ["O", 0.3307, 0.8943, 0.7646], ["O", 0.1246, 0.6123, 0.9893], ["Ta", 0.2143, 0.7281, 0.6554], ["O", 0.5823, 0.5398, 0.5615], ["O", 0.8159, 0.0445, 0.9493], ["O", 0.1694, 0.5705, 0.6432], ["O", 0.8457, 0.6933, 0.6025], ["O", 0.8839, 0.8738, 0.7132], ["O", 0.3714, 0.364, 0.4387], ["Ta", 0.4229, 0.8096, 0.7209], ["O", 0.063, 0.1249, 0.9013], ["O", 0.6216, 0.1463, 0.6848], ["O", 0.0201, 0.1804, 0.8275], ["O", 0.1207, 0.6264, 0.4392], ["Ta", 0.5625, 0.3183, 0.6938], ["Ca", 0.708, 0.7789, 0.745], ["Ta", 0.1629, 0.1933, 0.8567], ["O", 0.2776, 0.7968, 0.4598], ["O", 0.633, 0.6426, 0.9884], ["Ta", 0.4496, 0.5531, 0.5265], ["O", 0.894, 0.1312, 0.7643], ["O", 0.7522, 0.9115, 0.6421], ["O", 0.8163, 0.5197, 0.5231], ["Ta", 0.6286, 0.1797, 0.5626], ["O", 0.9639, 0.4878, 0.6879], ["O", 0.2685, 0.9924, 0.5133], ["Ta", 0.8175, 0.5344, 0.7079], ["Ta", 0.9453, 0.0367, 0.7221], ["O", 0.8642, 0.376, 0.802], ["O", 0.4885, 0.4492, 0.7227], ["O", 0.7004, 0.2453, 0.6174], ["Ta", 0.3667, 0.936, 0.8277], ["O", 0.7899, 0.4688, 0.6057], ["O", 0.2672, 0.4448, 0.9648], ["O", 0.7477, 0.6606, 0.8817], ["O", 0.5739, 0.8233, 0.8977], ["O", 0.9331, 0.6987, 0.9516], ["Ca", 0.3003, 0.3283, 0.7504], ["O", 0.0913, 0.0656, 0.6975], ["O", 0.7606, 0.28, 0.545], ["Ta", 0.893, 0.3503, 0.5024], ["O", 0.6892, 0.7432, 0.5488], ["O", 0.0206, 0.7331, 0.6738], ["O", 0.1989, 0.3235, 0.8187], ["O", 0.6044, 0.372, 0.7883]]}, "definitions": "The barrier for holes is the channel's valence edge less the insulator's, and that for electrons is the insulator's conduction edge less the channel's. By our own rule, the glass's valence edge passes over one filled level for every 20 anions, which in oxides usually puts it 0.2 to 0.7 eV under the highest, and with nitrogen can put it further. Its conduction edge passes over up to as many empty levels that are spread over fewer than ten atoms.", "run_times": ["r²SCAN and HSE06 on the channel's crystal in our DFT code (8 atoms): 227 s on 16 vCPUs (AMD EPYC).", "melt, quench and vibrations of the glass with PET-MAD, 6 runs (97 atoms): 1,862 to 2,019 s each on 4 vCPUs (AMD EPYC).", "r²SCAN relaxation of the glass in our DFT code, 6 runs (97 atoms): 222 to 972 s each on 16 vCPUs (Intel Xeon).", "levels of the glass in our DFT code, once with HSE06 and twice with dielectric-dependent PBE0, 6 runs (97 atoms): 283 to 725 s each on 16 vCPUs (Intel Xeon).", "melt and quench of the insulator on the channel with PET-MAD, 10 runs (224 atoms): 659 to 1,259 s each on 16 vCPUs (AMD EPYC, Intel Xeon).", "r²SCAN relaxation of the stack in our DFT code, 10 runs (224 atoms): 256 to 827 s each on 16 vCPUs (AMD EPYC, Intel Xeon)."]}